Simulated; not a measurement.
{"formula": "FePd2Pt2", "space_group": "I4/mmm", "property": "optical response and colour of a metal", "method": {"name": "r²SCAN", "program": "dft", "known_error": "In our tests on 21 metals, its reflectance near 633 nm missed the measured one by 4 percentage points in the median, but by 19 to 28 in copper, TiN and AuAl₂, and in an earlier test by 38 in VN."}, "notes": ["The spectrum is that of independent particles, without local fields or spin–orbit coupling. The free electrons' damping isn't calculated, but taken as 0.1 eV. The transitions between bands are smeared by 0.1 eV, and their lifetimes, which would smooth peaks and dips, are left out.", "A reflectance is a flat surface's at normal incidence, and the colour is that of its mirror reflection in daylight. They and ε are means over polarisations. The film is free-standing and has that mean ε, and the sunlight is AM1.5G. The sphere is far smaller than the wavelength, and a value for a range is a mean over photon energy.", "These are the figures of the magnetic order that is given, and can change much with that order. The plasma energy and colour can be far off if the moments are false.", "The lowest plasmon is taken as the first energy at which ε₁ rises through zero with an ε₂ under 2, or under 5 if that zero is sharp. The strongest peak of energy loss can lie far higher. Over 8 eV ε₁ often grazes zero, so the plasmon can be many eV wide, and another zero could have counted. Its energy hasn't been tested against measurement.", "The remaining notes are on the crystal's structure and ground state.", "r²SCAN puts the magnetic metals Cr, Fe and Co too low in energy beside many of their compounds, so one that has been made can seem unstable, most of all where that element is among its competing phases.", "r²SCAN can give a metal moments that are too large, or that the real one lacks, and can choose the wrong order."], "caution": "The crystal's structure or ground state is in some doubt; see the notes after the results.", "values": {"unscreened_plasma_energy_of_free_electrons_eV": 6.13, "least_unscreened_plasma_energy_over_polarisations_eV": 2.14, "polarisation_of_plasmon_and_onset": "across c", "lowest_plasmon_eV": 22.46, "interband_onset_eV": null, "reflectance_percent": {"450 nm": 65, "550 nm": 71, "633 nm": 73, "650 nm": 74}, "permittivity_at_633_nm": {"ε1": -18, "ε2": 24}, "interband_ε2": {"0.5 eV": 106, "0.75 eV": 78, "1 eV": 50, "1.25 eV": 44, "1.5 eV": 37, "2 eV": 22, "3 eV": 12, "5 eV": 5.5}, "plasmonic_quality_−ε1/ε2_at_633_nm": 0.77, "colour_CIELAB": {"L*": 87, "a*": 0, "b*": 4, "C*": 4}, "sunlight_absorbed_by_an_opaque_piece_percent": 26, "daylight_through_a_10_nm_film_percent": 19, "width_of_hyperbolic_range_eV": 0.0, "absorption_of_a_small_sphere_in_water_um2_per_um3": {"400 to 700 nm": 13, "700 to 1350 nm": 2.8}, "mean_interband_ε2_from_800_to_2500_nm": 61}, "structure": {"cell": {"a": 2.738, "c": 19.484}, "sites": [["Fe", "2a", 0, 0, 0], ["Pd", "4e", 0, 0, 0.1981], ["Pt", "4e", 0, 0, 0.4073]], "relaxed_in": "r²SCAN", "starting_structure": "a calculated one from the Alexandria database"}, "ground_state": {"method": "r²SCAN", "program": "dft", "energy_above_hull_meV_per_atom": 8, "magnetic_order": "antiferromagnetic", "kind_of_order_is_decided_in_this_method": false}, "notes_on_the_results": {"notes": ["The DFT code found the electrons' ground state again for the spectrum, with its own PAW datasets, at the structure that an earlier build had relaxed. The spectrum's ε₁ includes, at each photon energy, the part from the empty bands above those that are summed, and from the atoms' cores where their datasets allow that.", "The free electrons' plasma energy is 6.13 eV (7.4 across c and 2.1 along c). The plasmon is given for light polarised across c, where the crystal conducts best. That polarisation's ε₁ first rises through zero at 7.82 eV, but with an ε₂ of 2.9 that is too damped to count as a plasmon. With such a loss a zero counts only if its width is under a fifth of its energy, and this one's width is 4.82 eV. The lowest zero that is sharp, or has little loss, is the plasmon at 22.46 eV.", "For light polarised across c, the ε₂ of the transitions between bands is already over 1 at 0.3 eV, the lowest energy that is looked at, so no onset is given. A clear window, in which it stays under 1 just above the plasmon, is looked for only where the plasmon lies under 5 eV.", "The absorption of a small sphere of it in water has no strong, clear peak between 0.5 and 5 eV, but rises to 95 μm² per μm³ by 5 eV. The sphere's plasmon needs ε₁ near −3.5 and a small ε₂.", "From 7.31 eV to 7.82 eV, ε₁ is negative for one polarisation and positive for another, and that is the widest of several such stretches. But to count as hyperbolic it has to be larger in size than ε₂ in both, and no such range is 0.05 eV wide. Within that stretch it comes nearest at 7.47 eV, where ε is −0.26 + 2.9i across c and 0.25 + 3.0i along c.", "The remaining notes are on the crystal's structure and ground state.", "The magnetic order is undecided, since the lowest states are too close to rank with confidence."]}, "run_times": {"this_property": ["r²SCAN single point with independent-particle optics (10 atoms, 800 k-points, 96 empty bands, k·p interpolation between the k-points, spin-polarised): 68 s on 16 vCPUs (Intel Xeon)."]}}